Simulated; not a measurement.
{"property": "capture of carriers at a defect's level", "host": "Hf₀.₅Zr₀.₅O₂ in hafnia's polar orthorhombic form, with Hf and Zr in alternate (001) planes", "formula": "HfZrO4", "space_group": "Pc", "defect": "Ta on a site of Hf next to an interstitial O", "symbol": "Ta_Hf–O_i", "level": "(+3/+2)", "method": "Every value is calculated by DFT, and not measured, in our plane-wave PAW DFT code. Each is under its method's name: the screened hybrid HSE06; DD-r²SCAN, which is r²SCAN with a share of 1/ε∞ = 0.205 of unscreened exact exchange; the middle-range hybrid HISS; or plain r²SCAN, whose gap is too narrow. The cell has 144 sites, on r²SCAN's lattice, with one mean-value k-point and smooth cutoffs centred on 510 eV (HSE06 and HISS) and 540 eV (DD-r²SCAN and r²SCAN). Each charge's start came from a search of many sites, shapes and spins in r²SCAN and HSE06, on an earlier build. HSE06 relaxed those starts. To find two states that a downhill path joins, one charge's structure is then given the other charge and relaxed. Each method relaxed both states at those spins, and followed each along the line through the minima, with closed shells kept unpolarised. Lower electronic states were searched for at both minima's structures, and not at the other points. The points take a looser SCF tolerance than the default, which moved a test's energy by under 0.2 meV. Where the carrier leaves its orbital on the defect, the difference of the two curves is extended as a straight line. Levels have Kumagai and Oba's correction (Phys. Rev. B 89, 195205), and count from that method's own band edges. The ions beyond the cell are added, as a second vibration that a point charge displaces, to the relaxation energies, Huang–Rhys factors, light, barriers and cross-sections. Cross-sections follow Alkauskas, Yan and Van de Walle (Phys. Rev. B 90, 075202), on each method's anharmonic curves. All take HSE06's electron–phonon coupling with the bands within 26 meV of the edge, uncorrected for the cell's charge, and a point charge's Sommerfeld factor at HSE06's harmonic mean mass. That analysis is by our own code. There is no spin–orbit coupling, dispersion term, vibrational entropy or narrowing of the gap by vibrations.", "lab_check": {"result": "This kind missed most of the marks that were set before it was compared with measurements. Only its levels passed. The figures are HSE06's, mostly for Si, Ge and GaN, and no gate oxide or silicon nitride was checked.", "levels": "Passed in HSE06 and DD-r²SCAN, and missed in the other two. 55 of 57 were found, and missed by 0.13 eV on average (10% of the gap), and by up to 0.67. DD-r²SCAN's missed by 0.13, HISS's by 0.18 and r²SCAN's by 0.28. Differences within a host missed by 0.14 eV, which is 90% of their mean size, though those over 0.2 eV had the right sign in 93% of pairs. The only three in oxides (Ga₂O₃ and ZnO) were all about 0.4 eV too shallow (34 to 71% of their depth). HSE06's gaps of GaN and AlN are 8% too narrow, and the other hybrids' 5 to 16% too wide. Oxides' gaps may be further off.", "relaxation_energies": "Missed. 20 were too large by 0.17 eV on average (53% of the measured mean), as an offset and not a factor, and the other hybrids' were larger still. In GaN about 0.07 eV of that comes from how the measured ones are defined. Changes within a host were good to 28%, and those over 0.1 eV had the right sign in 96% of pairs. Ten phonon energies were 37% too low, largely as they leave out the ions beyond the cell.", "light": "Missed. All 16 energies were too low, by 0.45 eV on average (17%; DD-r²SCAN's missed by 12% and HISS's by 11%) and by up to 1.3 in ZnO, though changes over 0.2 eV within a host all had the right sign. Ten widths in GaN were within 11% on average, but their order was unreliable.", "cross_sections": "Missed badly. 30 of 44 got a value. The 16 that release under three times their relaxation energy were off by a median factor of 10, and by up to 10⁵. The other 14 were off by a median factor of about 6,000, and by up to 10¹⁰ or more, nearly all too low, as were all 7 at attractive centres.", "barriers": "Missed. The cross-sections' own had a value for only 11, which missed by 0.02 eV on average, or as much as their size. Of the 16 classical barriers on the curves, 8 were under 0.1 eV, and the rest were 0.12 to 2.3 eV. So a high barrier or a small cross-section here doesn't show that the real capture is slow."}, "known_error": "A random sample, of 69 levels of 25 defects, was repeated in HSE06 in a cell about twice as large, at one k-point. In gaps over 2 eV the levels moved by 0.3% of the gap on average, the relaxation energies by 1.5% of their mean and the barriers by 5% of theirs. In narrower gaps those were 1.3%, 7% and 27%, the last mostly in a few cases. Cross-sections typically moved under twofold, but at worst by over 10⁵ (in Ge). By the later, fuller set of those repeats, about one in nine distances between the minima, and one in seven Huang–Rhys factors, moved by 10% or more. Searching 26 crossings in all coordinates changed their barriers by about 20% of their mean, and lowered 5 by over 0.1 eV. In a small cell, VASP's HSE06 repeated 172 sums of the two relaxation energies to 0.3% of their mean in the wider gaps, and to 0.5% in the narrower. In one more it ended in another electronic state, and was 55% higher. A barrier that rests on an extended curve is rough. Searching 61 defects again, with three times the random moves, found a lower state at 7 of their 183 stable charges (4%).", "definitions": "Q is the mass-weighted distance along the straight line from the higher charge's minimum (x = 0) to the lower's (x = 1). A charge's relaxation energy is its energy at the other's structure above its own minimum. Its phonon energy is from the cell's curvature along Q about that minimum, and its Huang–Rhys factor counts the phonons in its relaxation. A barrier on the curves is the least classical energy at which the two states meet, with the carrier at its band's edge. Tunnelling or a crossing off the line can make a real activation energy far lower, and a repulsive centre's field adds to it. Marcus's is (released − λ)²/4λ, for the mean relaxation energy λ, where the two are within twofold. A capture is inverted if it releases more than the final charge's relaxation energy. Light's energies are vertical ones, between the level and that band's edge. They're given where they lie in the gap and both charges keep the carrier on the defect, and don't show that it glows. A width is at half height, for a Gaussian. It takes one vibration along the line for all those in the cell, and so is narrower than they would give wherever soft and stiff ones both take part. A cross-section is for direct capture by many phonons alone, into one final structure, and is the coefficient over √(3kT/m), with the density-of-states mass. It leaves out capture through excited or hydrogen-like states, other vibrations, Auger capture and light, so a real one can be far larger. The carrier is taken to be in its band, though many oxides trap holes by themselves. A host's atom between the sites, with an empty site beside it, has sometimes just swung aside by about 1 Å, with its bonds whole. A small v is a vacancy.", "notes_with_values_in_HSE06_unless_they_name_another_method": ["In this host HSE06 traps a hole with no defect, about 0.35 eV from its band's edge. So a defect binds one only by as much as its level is deeper than that.", "Some of these results are doubtful; see the notes after them."], "band_gap_eV": {"HSE06": 5.62, "DD-r²SCAN": 6.33, "HISS": 6.49, "r²SCAN": 4.47}, "level_above_valence_band_eV": {"HSE06": 0.16, "DD-r²SCAN": 0.34, "HISS": 0.63, "r²SCAN": -0.77}, "distance_between_the_minima_u½Å": {"HSE06": 5.38, "DD-r²SCAN": 5.35, "HISS": 5.48, "r²SCAN": 5.0}, "longest_move_of_an_atom_Å": {"HSE06": 0.6, "DD-r²SCAN": 0.6, "HISS": 0.61, "r²SCAN": 0.58}, "part_of_each_relaxation_energy_from_ions_beyond_the_cell_eV": 0.29, "states": [{"charge": 3, "net_spin_μB": 0, "structure_in_HSE06": "One O lies between the sites, with 2 O at 1.40 to 1.44 Å, 1 Ta at 2.20 Å and 1 Zr at 2.22 Å. One Ta lies 0.30 Å from a 7-fold site of Hf, with 7 O at 1.94 to 2.20 Å. Those two atoms are 2.20 Å apart. Of the host's other atoms, these have drawn together: Hf–O from 3.44 to 2.71 Å.", "relaxation_is_a_rough_one_from_an_extended_curve_in": "HSE06 and DD-r²SCAN", "relaxation_energy_eV": {"HSE06": 1.43, "DD-r²SCAN": 1.46, "HISS": 2.08}, "phonon_energy_meV": {"HSE06": 58, "DD-r²SCAN": 58, "HISS": 68}, "Huang_Rhys_factor": {"HSE06": 23.0, "DD-r²SCAN": 24.0, "HISS": 30.0}}, {"charge": 2, "net_spin_μB": 1, "structure_in_HSE06": "One Ta lies on a 7-fold site of Hf, with 7 O at 1.94 to 2.16 Å. One O lies 0.72 Å from a 3-fold site of O, with 1 O at 1.29 Å, 1 Ta at 2.12 Å and 1 Zr at 2.23 Å. Those two atoms are 2.12 Å apart. Of the host's other atoms, these have drawn together: Hf–O from 3.44 to 2.86 Å.", "relaxation_energy_eV": {"HSE06": 4.2, "DD-r²SCAN": 4.3, "HISS": 4.78, "r²SCAN": 3.48}, "phonon_energy_meV": {"HSE06": 29, "DD-r²SCAN": 29, "HISS": 32}, "Huang_Rhys_factor": {"HSE06": 140.0, "DD-r²SCAN": 140.0, "HISS": 140.0}}], "electron_capture": {"reaction": "Ta_Hf–O_i(+3) + e⁻ → Ta_Hf–O_i(+2)", "centre": "attractive", "energy_released_eV": {"HSE06": 5.46, "DD-r²SCAN": 5.99, "HISS": 5.87, "r²SCAN": 5.24}, "barrier_rests_on_an_extended_curve_in": "HSE06, DD-r²SCAN and HISS", "barrier_on_the_curves_eV": {"HISS": "0.1 to 1.4, by where the extension begins"}, "emitted_light_eV": {"HSE06": 1.26, "DD-r²SCAN": 1.68, "HISS": 1.09, "r²SCAN": 1.75}, "its_width_at_0_K_eV": {"HSE06": 0.89, "DD-r²SCAN": 0.99}, "doubts_on_the_cross_section": "In HSE06 and DD-r²SCAN the curves cross close to the minimum at which the coupling was taken, where a coupling that is linear in the move vanishes, so the cross-section may be off tenfold or more, mostly by being too small. An attractive centre often captures much faster through its hydrogen-like states.", "direct_multiphonon_cross_section_at_300_K_cm²": {"HSE06": 5.6e-15, "DD-r²SCAN": 1.1e-15}, "its_range_among_the_hybrids_in_decades": 0.7, "in_HSE06": {"coupling_eV_per_u½Å": 0.17, "coupling_taken_at": "Ta_Hf–O_i(+3)", "Sommerfeld_factor_at_300_K": 28.0, "coefficient_at_300_K_cm³_per_s": 4.9e-08, "cross_section_cm²": {"150 K": 6.6e-15, "450 K": 6.9e-15}, "its_activation_energy_near_300_K_eV": 0.01}}, "hole_capture": {"reaction": "Ta_Hf–O_i(+2) + h⁺ → Ta_Hf–O_i(+3)", "centre": "repulsive", "energy_released_eV": {"HSE06": 0.16, "DD-r²SCAN": 0.34, "HISS": 0.63, "r²SCAN": -0.77}, "absorbed_light_that_frees_the_carrier_eV": {"HSE06": 4.36, "DD-r²SCAN": 4.65, "HISS": 5.41, "r²SCAN": 2.71}, "direct_multiphonon_cross_section_at_300_K_cm²": {"HSE06": "under 1e-24", "DD-r²SCAN": "under 1e-24", "HISS": "under 1e-24"}, "in_HSE06": {"coupling_eV_per_u½Å": 0.015, "coupling_taken_at": "Ta_Hf–O_i(+3)", "Sommerfeld_factor_at_300_K": 0.00048}}, "agreement_between_methods": {"the_level_lies": {"in the gap's lower half": "HSE06, DD-r²SCAN and HISS", "outside the gap": "r²SCAN"}, "the_lower_barrier_on_the_curves_is": {"the electron's": "HSE06 and DD-r²SCAN"}, "the_electron's_capture_is": {"inverted": "HSE06, DD-r²SCAN and HISS"}, "the_hole's_capture_is": {"not inverted": "HSE06, DD-r²SCAN and HISS"}, "range_of_λ_among_the_hybrids_as_percent_of_its_mean": 20}, "atoms_in_HSE06": {"orbital_that_takes_the_carrier": "By Löwdin's projections at x = 0.5 and one k-point, which can make like atoms differ, it has 32% on O3 (mostly p), 32% on O1 (mostly p) and 14% on O2 (mostly p), and 2% on the half of the atoms that is furthest from the defect.", "bonds_and_near_distances_that_change_most_Å_from_+3_to_+2": ["O1–O3 1.444 → 2.437", "Zr3–O1 3.313 → 3.004", "Hf1–O3 2.407 → 2.137", "Zr2–O3 2.240 → 2.030", "Hf2–O2 2.707 → 2.860", "O10–Zr2 2.097 → 2.247"], "columns": "atom | place at x = 0, in Å from the defect's middle | move to x = 1, in Å | moments at x = 0 and 1, in μB | Bader charges likewise", "nearest_atoms": ["O1 | -0.15 0.71 0.82 | 0.59 0.05 -0.13 | 0.00 0.46 | -0.25 -0.39", "Ta1 | 0.15 -0.71 -0.82 | 0.04 0.01 0.01 | 0.00 0.00 | 3.09 3.08", "O2 | 0.59 0.43 1.98 | 0.20 0.04 -0.08 | 0.00 0.36 | -0.61 -0.44", "O3 | -1.53 0.93 1.18 | -0.35 0.26 0.12 | 0.00 0.03 | -0.69 -1.34", "O4 | 1.22 -1.94 -1.88 | 0.02 -0.01 0.00 | 0.00 0.00 | -1.33 -1.33", "O5 | -0.72 0.93 -1.42 | 0.04 0.00 0.05 | 0.00 0.00 | -1.30 -1.30", "O6 | -1.32 -1.58 -1.89 | 0.00 0.01 0.02 | 0.00 0.00 | -1.35 -1.36", "O7 | 1.81 0.40 -1.18 | 0.07 0.00 -0.12 | 0.00 0.04 | -1.35 -1.33", "O8 | -1.09 -1.57 0.57 | 0.06 0.09 0.02 | 0.00 0.00 | -1.34 -1.35", "O9 | 1.44 -1.68 0.61 | 0.06 0.00 0.00 | 0.00 0.00 | -1.37 -1.37", "Zr1 | -0.06 2.45 2.20 | -0.14 -0.08 -0.10 | 0.00 0.00 | 2.70 2.72", "Hf1 | -2.44 2.18 -0.66 | 0.02 -0.06 0.12 | 0.00 0.00 | 2.78 2.79", "Zr2 | -2.81 -0.71 2.02 | 0.06 0.20 -0.03 | 0.00 0.00 | 2.73 2.75", "Zr3 | 2.64 -0.60 2.03 | 0.08 -0.04 0.03 | 0.00 0.01 | 2.74 2.73", "Hf2 | 0.25 -0.52 4.49 | 0.01 -0.02 0.03 | 0.00 0.00 | 2.81 2.79", "O10 | -3.97 -1.95 3.24 | 0.00 0.04 0.00 | 0.00 0.00 | -1.38 -1.39"]}, "curves_in_HSE06": {"columns": "x | Q in u½Å | the cell's energy in eV above its own minimum, of Ta_Hf–O_i(+3) | of Ta_Hf–O_i(+2). Brackets mark a point that the curve leaves out, as one charge's electrons are changing their state there or before it, and a dash one that wasn't obtained.", "points": ["-0.34 | -1.84 | 2.679 | –", "-0.28 | -1.48 | 1.451 | –", "-0.20 | -1.06 | 0.614 | –", "-0.16 | -0.87 | 0.384 | (5.029)", "0.00 | 0.00 | 0.000 | 3.913", "0.17 | 0.90 | 0.185 | 2.228", "0.33 | 1.79 | 0.490 | 1.133", "0.50 | 2.69 | 0.735 | 0.561", "0.67 | 3.58 | 0.897 | 0.262", "0.83 | 4.48 | 0.995 | 0.076", "1.00 | 5.38 | (1.078) | 0.000", "1.23 | 6.64 | (1.306) | 0.177", "1.43 | 7.69 | (1.713) | 0.600", "1.66 | 8.91 | (2.481) | 1.392", "1.90 | 10.24 | (3.651) | 2.589"]}, "host_crystal": {"primitive_cell_Å": ["0.0000 5.0511 0.0000", "-0.0077 0.0000 5.0781", "5.2654 0.0000 -0.0080"], "supercell_matrix": [[-2, 1, -1], [1, -2, -1], [-1, -2, 1]], "nearest_image_Å": 12.5, "means_over_directions_in_r²SCAN": {"optical_permittivity": 4.88, "static_permittivity": 23.6, "mean_longitudinal_optical_phonon_meV": 83}, "masses_of_one_band_and_valley_in_HSE06": {"electron": {"density_of_states": 1.8, "harmonic_mean": 1.8}, "hole": {"density_of_states": 2.5, "harmonic_mean": 1.7}}}, "notes_on_the_results": {"notes_with_values_in_HSE06_unless_they_name_another_method": ["This Ta_Hf–O_i(+3) lies 0.66 eV above the lowest that was found at that charge, and so is metastable. The level between the two charges' lowest states is at 0.82 eV from the valence band's edge.", "At the other charge's structure Ta_Hf–O_i(+3) has a lower electronic state than the one whose values are given: by 0.83 eV in HISS (net spin 0 μB).", "Ta_Hf–O_i(+2) is never the lowest charge (a negative U), by at least 0.11 eV: +3 and +1 are equal at 0.72 eV from the valence band's edge.", "In the search for starts this pair at +3 and +2 lay above its separated parts at every Fermi level, so there it isn't bound, and would last only while they can't move.", "In HSE06, DD-r²SCAN and HISS an atom moves by over 0.6 Å, so one straight vibration describes the change only roughly.", "In HISS the carrier changes its orbital on the defect between the minima. The curves keep to one orbital, so barriers beyond that change are less sure.", "In r²SCAN the level lies outside the gap, so one of the two charges would give up its carrier to a band.", "In r²SCAN the two states didn't keep one localised orbital and their own minima along the line, so there are no curves.", "With no defect, this host traps two holes in HSE06 as an O–O bond, and this level is little deeper than that, if at all. "]}, "run_times": ["HSE06 relaxation and search for lower electronic states in our DFT code, 4 runs (145 atoms): 27 to 50 s each on one H100.", "HSE06 in our DFT code: both charges' relaxations, the points of both curves, and the searches for lower electronic states (145 atoms): 303 s on one H100.", "HSE06 relaxation of the perfect supercell, and band edges in the primitive cell, in our DFT code (144 atoms): 24 s on one H200.", "HSE06 electron–phonon couplings with the band edges in our DFT code (145 atoms): 64 s on one H100.", "DD-r²SCAN in our DFT code: both charges' relaxations, the points of both curves, and the searches for lower electronic states (145 atoms): 356 s on one H100.", "DD-r²SCAN relaxation of the perfect supercell, and band edges in the primitive cell, in our DFT code (144 atoms): 24 s on one H200.", "HISS in our DFT code: both charges' relaxations, the points of both curves, and the searches for lower electronic states (145 atoms): 521 s on one H100.", "HISS relaxation of the perfect supercell, and band edges in the primitive cell, in our DFT code (144 atoms): 34 s on one H200.", "r²SCAN in our DFT code: both charges' relaxations, the points of both curves, and the searches for lower electronic states (145 atoms): 1,125 s on 32 vCPUs (Intel Xeon 6975P-C).", "r²SCAN relaxation of the perfect supercell, and band edges in the primitive cell, in our DFT code (144 atoms): 17 s on 32 vCPUs (AMD EPYC)."]}